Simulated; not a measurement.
{"formula": "Y6CrSb2", "space_group": "P-62m", "property": "Mössbauer parameters", "of": {"nucleus": "121Sb"}, "method": {"name": "r²SCAN+rVV10", "program": "dft", "known_error": "These runs use the DFT code's usual PAW data, as the ground state did."}, "notes": ["The parameters are for atoms at rest. Velocities are for the γ ray of 37.13 keV. The coupling is eQVzz, for the ground level's tabulated quadrupole moment Q of −543 mb (Stone, IAEA, INDC(NDS)-0833, 2021).", "The hyperfine field rests on the calculated magnetic order, leaves out its orbital and dipolar parts, and isn't given as a value. At Sb in Pd₂MnSb it was 15% too large (Phys. Rev. C 13, OSTI 7362589).", "Spin–orbit coupling is left out, which can move the gradients at and beside Sb. In our tests it moved some heavy elements' by next to nothing, and Bi's in Bi₂Se₃ by over half.", "The gradients are those of the magnetic state, whose order, uneven filling of the orbitals or slight distortion can give a site a gradient or an asymmetry that the structure's symmetry forbids.", "The remaining notes are on the crystal's structure and ground state.", "r²SCAN puts the magnetic metals Cr, Fe and Co too low in energy beside many of their compounds, so one that has been made can seem unstable, most of all where that element is among its competing phases.", "r²SCAN+rVV10 can give a metal moments that are too large, or that the real one lacks, and can choose the wrong order."], "values": {"sites": {"Sb": {"isomer_shift_mm_per_s": 1.75, "quadrupole_coupling_mm_per_s": -0.05, "Vzz_1e21_V_per_m2": 0.114, "asymmetry": 0, "Vzz_axis": "along c", "contact_hyperfine_field_T": null}}}, "structure": {"cell": {"a": 8.231, "c": 4.307}, "sites": [["Y", "3f", 0.408, 0, 0], ["Y", "3g", 0.7561, 0, 0.5], ["Cr", "1a", 0, 0, 0], ["Sb", "2d", "1/3", "2/3", 0.5]], "relaxed_in": "r²SCAN+rVV10", "starting_structure": "a calculated one from the Alexandria database"}, "ground_state": {"method": "r²SCAN+rVV10", "program": "dft", "energy_above_hull_meV_per_atom": 7, "magnetic_order": "ferrimagnetic"}, "notes_on_the_results": {"notes": ["At Sb the calculation gives a contact hyperfine field of +6.7 T, counted as positive along the crystal's net spin moment.", "By Löwdin's projections in the DFT code, Sb's valence shell holds 1.51 s and 3.99 p electrons, of which the p orbital along the axis of Vzz holds 1.33 electrons, and the two across it 1.33 each on average. These counts move charge from anions to cations, so they compare only between sites with like neighbours, and to about 0.03 electron. In our tests an imbalance of under 0.2 electron followed the gradient poorly. In a few test crystals an s electron was worth about −19 mm/s of shift, and a p electron +1.", "The isomer shift is against InSb, from the density at the nucleus by a straight line that is fitted to the measured shifts of 16 sites. How well it ranks similar crystals hasn't been tested."]}, "run_times": {"this_property": ["r²SCAN+rVV10 single point with electric field gradients (9 atoms, 1,900 k-points, spin-polarised): 5.8 min on 4 vCPUs (Intel Xeon).", "r²SCAN+rVV10 single point with electric field gradients on a coarser k-mesh as a check (9 atoms, 960 k-points, spin-polarised): 3.7 min on 4 vCPUs (Intel Xeon).", "r²SCAN+rVV10 single point (9 atoms, 432 k-points, spin-polarised): 49 s on 16 vCPUs (AMD EPYC).", "Together these used 51 vCPU-minutes."]}}